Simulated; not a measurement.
{"material": "Pt on GaSb(110)", "family": "semiconductors under one contact", "design": {"semiconductor": "GaSb", "face": "(110)", "contact": "Pt"}, "name": "Pt on GaSb(110)", "semiconductor": "GaSb", "semiconductor_face": "(110)", "contact": "Pt", "contact_structure": "fcc", "contact_space_group": "Fm-3m", "spin": "none, so any magnetic order is left out", "terminating_element": null, "segregated_element": null, "method": "Periodic cells of alternating semiconductor and contact, each with two interfaces and its own orientation of the contact, which takes the strain. The learned potential PET-MAD chose each cell's endings and arrangement. Our DFT code then relaxed all but the semiconductor's middle in r²SCAN (PAW, 480 eV). A barrier joins r²SCAN's Fermi level to the bulk's HSE06 band edges through the electrostatic potential in that middle, with spin–orbit coupling in the valence edge. It and the interface energy are means of the cell's two interfaces. The interface energy is against the bulk semiconductor and the strained contact, whose strain energy is the learned potential's, at the chemical potentials given, which are in the middle of any range that is left free, and against the pure element for any added atoms. That with no reservoir has each cell at the potentials that favour it least, of those that the two crystals allow. A relaxation has settled once its forces are under 0.12 eV/Å and the next step promises under 0.03 eV, or once they are under 0.35 eV/Å and two steps have gained under 0.03 eV.", "check_against_measurements": {"summary": "The calculated electron barriers were compared with 84 published values, for cleanly laid metals and a few silicides on 16 semiconductors, and their difference between two semiconductors under one contact was 0.42 eV off (root mean square), or 0.38 eV without two partly finished cases. Diamond, SiC, GaN and ZnO were then set aside, as their barriers had been 0.6 to 1.2 eV off in separate checks of changing the contact, and on the other eleven it was 0.30 eV off, against 0.58 eV for predicting none, with barriers that were 0.16 eV too low on average, and nearly 0.4 eV on ZnS, ZnTe and CdTe. The difference between two contacts on one III–V crystal was worse than predicting none, and so was that between two nitrides or other such compounds on Si or Ge. On Ge, counting a later comparison, six of the seven contacts that were calculated under 0.35 eV measure 0.49 to 0.60. The ordered alloys, InAs, GaSb, AlSb, AlP, BP, BAs, BeTe, CdSe, the polar faces of CdS, compound contacts on any of these but Si and Ge, hole barriers, interface energies and the effect of changing the face are unchecked.", "properties": {"electron barrier": {"bar": "missed, with an error in a change of 0.42 eV, against a bar of 0.40 and 1.50 for predicting no change, once two partly finished cases are counted", "least_change_taken_as_resolved": "0.45 eV"}}, "failed": {"a barrier's change between two contacts on one III–V crystal": "an error in a change of 0.22 eV, against a bar of 0.40 and 0.17 for predicting no change", "a barrier's change between two nitrides or other such compounds on Si or Ge": "an error in a change of 0.36 eV, against a bar of 0.40 and 0.26 for predicting no change"}}, "notes": ["every interface is clean and at 0 K; the search lets the outer 3 to 4 Å of each crystal mix, which for a reactive metal can take up most or all of the contact, as that may be only 11 Å thick", "the search is short and can miss the lowest arrangement, and the barriers have no image lowering or band bending", "the k-mesh is shifted to leave out the zone's centre, so states at a band's very edge aren't sampled; a negative barrier means that the Fermi level lies in the band, and its size is rough", "VASP supplied the band edges' small steps from the k-mesh to the true extrema, and the spin–orbit shift"], "caution": "Some of these results are doubtful; see the notes after them.", "electron_barrier_eV": 0.41, "hole_barrier_eV": 0.13, "hse06_band_gap_eV": 0.54, "interface_energy_J_per_m2": -1.54, "interface_energy_with_no_reservoir_J_per_m2": -1.51, "values_are": "means over the cells", "cells_without_a_result": 0, "barrier_standard_error_eV": 0.09, "barrier_standard_error_is": "from the difference between a cell's two interfaces", "chemical_potentials_against_the_elements_eV": {"Ga": -0.23, "Sb": -0.23, "Pt": 0.0}, "cells": [{"contact_face": "(110)", "contact_strains_percent": [-4.7, -4.7], "area_angstrom2": 79.8, "formula": "Ga40Pt73Sb39", "electron_barrier_eV": 0.42, "hole_barrier_eV": 0.11, "interface_energy_J_per_m2": -1.77, "rough_electron_barriers_at_the_semiconductors_upper_and_lower_faces_from_the_field_in_its_middle_eV": [0.18, 0.67], "depth_of_the_deepest_atom_whose_bonding_differs_from_the_bulks_angstrom": 4.4, "k_mesh": [4, 4, 1], "largest_force_eV_per_angstrom": 0.068, "relaxation_settled": true, "thickest_mixed_layer_angstrom": 7.1, "contact_atoms": 73, "contact_atoms_over_3.6_angstrom_from_the_semiconductors": 18, "structure_from_the_learned_potential": {"lattice_angstrom": [[4.336, 6.132, 0.0], [-8.672, 6.132, 0.0], [1.152, 3.121, 40.365]], "species": ["Pt", "Pt", "Pt", "Pt", "Pt", "Pt", "Pt", "Pt", "Ga", "Pt", "Ga", "Sb", "Pt", "Sb", "Ga", "Pt", "Pt", "Pt", "Pt", "Ga", "Sb", "Pt", "Pt", "Ga", "Pt", "Sb", "Pt", "Sb", "Pt", "Ga", "Ga", "Ga", "Pt", "Pt", "Sb", "Ga", "Pt", "Pt", "Sb", "Pt", "Sb", "Sb", "Sb", "Sb", "Sb", "Ga", "Ga", "Ga", "Sb", "Sb", "Sb", "Ga", "Ga", "Ga", "Sb", "Sb", "Sb", "Ga", "Ga", "Ga", "Sb", "Sb", "Sb", "Ga", "Ga", "Ga", "Sb", "Sb", "Sb", "Ga", "Ga", "Ga", "Sb", "Sb", "Sb", "Ga", "Ga", "Ga", "Sb", "Sb", "Sb", "Ga", "Ga", "Ga", "Ga", "Ga", "Sb", "Sb", "Ga", "Sb", "Pt", "Pt", "Sb", "Sb", "Pt", "Pt", "Sb", "Pt", "Pt", "Ga", "Pt", "Pt", "Pt", "Pt", "Ga", "Ga", "Ga", "Ga", "Pt", "Sb", "Pt", "Pt", "Ga", "Pt", "Sb", "Pt", "Pt", "Ga", "Pt", "Sb", "Pt", "Pt", "Pt", "Pt", "Pt", "Pt", "Pt", "Pt", "Pt", "Pt", "Pt", "Pt", "Pt", "Pt", "Pt", "Pt", "Pt", "Pt", "Pt", "Pt", "Pt", "Pt", "Pt", "Pt", "Pt", "Pt", "Pt", "Pt", "Pt", "Pt", "Pt", "Pt"], "cartesian_positions_angstrom": [[-6.41, 6.021, -18.075], [-4.191, 4.532, -17.983], [-4.25, 9.143, -17.916], [-2.08, 7.573, -17.959], [0.032, 5.896, -17.837], [-1.848, 3.23, -17.704], [0.194, 1.521, -17.825], [2.336, 4.568, -17.713], [2.289, 6.896, -16.817], [0.093, 8.246, -16.586], [0.404, 3.649, -16.346], [-2.323, 10.114, -16.449], [-4.386, 6.925, -16.402], [-2.178, 5.441, -16.285], [-6.847, 7.212, -15.885], [-4.44, 11.829, -15.647], [-5.729, 9.33, -15.43], [-4.42, 4.429, -15.117], [-2.143, 2.528, -14.946], [-3.662, 7.959, -14.321], [0.035, 7.284, -14.159], [-0.756, 4.766, -14.149], [0.474, 2.118, -13.903], [1.592, 4.315, -13.491], [2.718, 6.471, -13.328], [-3.957, 10.78, -13.262], [-1.664, 9.084, -13.348], [-4.422, 5.618, -12.798], [-5.532, 8.606, -12.754], [-1.593, 2.846, -12.49], [-7.446, 7.427, -11.584], [-1.81, 7.417, -11.574], [-2.21, 5.05, -11.431], [-6.572, 5.116, -11.339], [2.136, 6.318, -10.814], [-4.316, 8.239, -10.607], [-6.51, 9.121, -10.017], [-2.212, 2.709, -10.005], [-0.078, 4.506, -9.828], [-2.158, 9.014, -9.747], [-4.305, 4.429, -9.704], [-4.299, 10.957, -9.612], [-6.486, 7.816, -7.721], [2.117, 7.715, -7.631], [-2.144, 7.624, -7.588], [0.0, 6.062, -7.612], [-4.36, 6.158, -7.579], [0.024, 0.184, -7.421], [-4.336, 4.599, -5.42], [-4.336, 10.731, -5.42], [0.0, 4.599, -5.42], [-2.168, 9.198, -5.42], [-6.504, 9.198, -5.42], [-2.168, 3.066, -5.42], [-2.168, 7.665, -3.252], [-6.504, 7.665, -3.252], [-2.168, 1.533, -3.252], [-4.336, 6.132, -3.252], [-4.336, 12.264, -3.252], [0.0, 6.132, -3.252], [-4.336, 4.599, -1.084], [-4.336, 10.731, -1.084], [0.0, 4.599, -1.084], [-2.168, 9.198, -1.084], [-6.504, 9.198, -1.084], [-2.168, 3.066, -1.084], [-2.168, 7.665, 1.084], [-6.504, 7.665, 1.084], [-2.168, 1.533, 1.084], [-4.336, 6.132, 1.084], [4.336, 6.132, 1.084], [0.0, 6.132, 1.084], [-4.336, 4.599, 3.252], [-4.336, 10.731, 3.252], [0.0, 4.599, 3.252], [-2.168, 9.198, 3.252], [-6.504, 9.198, 3.252], [-2.168, 3.066, 3.252], [-2.168, 7.665, 5.42], [-6.504, 7.665, 5.42], [-2.168, 1.533, 5.42], [-4.336, 6.132, 5.42], [4.336, 6.132, 5.42], [0.0, 6.132, 5.42], [-6.416, 9.324, 7.507], [-2.171, 9.167, 7.528], [-0.045, 4.566, 7.646], [-4.218, 10.858, 7.732], [-2.165, 2.841, 7.786], [-4.514, 5.183, 7.967], [-0.126, 8.927, 9.048], [-6.609, 5.246, 9.625], [-2.449, 7.45, 9.503], [-5.974, 7.861, 9.712], [-2.476, 4.776, 9.619], [-0.043, 6.196, 9.69], [2.377, 7.243, 9.842], [0.999, 3.717, 10.325], [-4.952, 11.196, 10.312], [-4.563, 4.241, 11.11], [-3.959, 8.764, 11.257], [-1.436, 2.99, 11.607], [0.292, 7.983, 11.792], [-5.51, 6.374, 11.97], [1.088, 1.875, 12.078], [-0.381, 5.257, 11.999], [2.298, 4.458, 12.308], [-3.216, 11.092, 12.275], [-2.84, 5.204, 12.682], [-2.123, 7.79, 12.815], [3.486, 6.642, 12.762], [-5.555, 8.629, 13.631], [-2.714, 2.506, 13.82], [0.984, 6.078, 13.893], [-4.507, 6.183, 14.461], [-0.934, 4.161, 14.408], [-3.057, 9.813, 14.453], [-5.178, 11.12, 14.719], [-0.7, 8.315, 14.876], [0.936, 2.301, 15.088], [-1.332, 1.132, 15.6], [-3.113, 7.58, 16.177], [-5.309, 4.543, 16.191], [-7.542, 5.995, 16.115], [1.278, 4.658, 16.21], [-5.231, 9.178, 16.334], [-2.948, 3.173, 16.239], [-0.937, 6.058, 16.271], [-5.291, 6.828, 17.731], [-3.082, 9.915, 17.799], [1.197, 2.231, 17.756], [3.402, 5.365, 17.81], [-0.91, 3.839, 17.813], [1.287, 6.928, 17.766], [-3.086, 5.363, 17.772], [-0.896, 8.378, 17.721], [-7.445, 6.102, 19.287], [-5.261, 9.152, 19.313], [-0.915, 1.527, 19.298], [1.266, 4.581, 19.351], [-3.046, 3.076, 19.328], [-0.897, 6.107, 19.394], [-5.252, 4.563, 19.263], [-3.084, 7.618, 19.327], [3.457, 5.39, 20.902], [1.228, 2.256, 20.87], [1.314, 6.89, 20.886], [-0.9, 3.82, 20.937], [-0.887, 8.413, 20.76], [-3.071, 5.339, 20.916], [-3.066, 9.963, 20.844], [-5.277, 6.83, 20.794]]}, "structure_relaxed_in_r2scan": {"lattice_angstrom": [[4.336, 6.132, 0.0], [-8.672, 6.132, 0.0], [1.142, 3.142, 40.332]], "species": ["Pt", "Pt", "Pt", "Pt", "Pt", "Pt", "Pt", "Pt", "Ga", "Pt", "Ga", "Sb", "Pt", "Sb", "Ga", "Pt", "Pt", "Pt", "Pt", "Ga", "Sb", "Pt", "Pt", "Ga", "Pt", "Sb", "Pt", "Sb", "Pt", "Ga", "Ga", "Ga", "Pt", "Pt", "Sb", "Ga", "Pt", "Pt", "Sb", "Pt", "Sb", "Sb", "Sb", "Sb", "Sb", "Ga", "Ga", "Ga", "Sb", "Sb", "Sb", "Ga", "Ga", "Ga", "Sb", "Sb", "Sb", "Ga", "Ga", "Ga", "Sb", "Sb", "Sb", "Ga", "Ga", "Ga", "Sb", "Sb", "Sb", "Ga", "Ga", "Ga", "Sb", "Sb", "Sb", "Ga", "Ga", "Ga", "Sb", "Sb", "Sb", "Ga", "Ga", "Ga", "Ga", "Ga", "Sb", "Sb", "Ga", "Sb", "Pt", "Pt", "Sb", "Sb", "Pt", "Pt", "Sb", "Pt", "Pt", "Ga", "Pt", "Pt", "Pt", "Pt", "Ga", "Ga", "Ga", "Ga", "Pt", "Sb", "Pt", "Pt", "Ga", "Pt", "Sb", "Pt", "Pt", "Ga", "Pt", "Sb", "Pt", "Pt", "Pt", "Pt", "Pt", "Pt", "Pt", "Pt", "Pt", "Pt", "Pt", "Pt", "Pt", "Pt", "Pt", "Pt", "Pt", "Pt", "Pt", "Pt", "Pt", "Pt", "Pt", "Pt", "Pt", "Pt", "Pt", "Pt", "Pt", "Pt", "Pt", "Pt"], "cartesian_positions_angstrom": [[-6.404, 6.025, -18.074], [-4.191, 4.507, -18.013], [-4.261, 9.117, -17.897], [-2.069, 7.567, -17.95], [0.049, 5.865, -17.815], [-1.85, 3.201, -17.731], [0.191, 1.487, -17.806], [2.367, 4.569, -17.715], [2.299, 6.895, -16.802], [0.121, 8.218, -16.59], [0.42, 3.62, -16.379], [-2.275, 10.05, -16.489], [-4.396, 6.916, -16.367], [-2.176, 5.426, -16.31], [-6.892, 7.146, -15.844], [-4.487, 11.764, -15.642], [-5.786, 9.289, -15.444], [-4.394, 4.438, -15.14], [-2.134, 2.573, -14.926], [-3.691, 7.937, -14.288], [0.044, 7.283, -14.148], [-0.737, 4.792, -14.178], [0.46, 2.065, -13.794], [1.586, 4.262, -13.552], [2.647, 6.435, -13.371], [-3.98, 10.769, -13.27], [-1.687, 9.087, -13.444], [-4.416, 5.579, -12.81], [-5.554, 8.571, -12.736], [-1.605, 2.884, -12.487], [-7.416, 7.407, -11.513], [-1.807, 7.466, -11.579], [-2.191, 5.086, -11.438], [-6.572, 5.08, -11.36], [2.115, 6.36, -10.848], [-4.326, 8.319, -10.583], [-6.548, 9.11, -9.968], [-2.224, 2.719, -10.007], [-0.077, 4.556, -9.845], [-2.152, 9.016, -9.708], [-4.343, 4.425, -9.697], [-4.342, 11.015, -9.626], [-6.464, 7.803, -7.695], [2.128, 7.733, -7.616], [-2.149, 7.599, -7.56], [0.016, 6.088, -7.606], [-4.361, 6.147, -7.582], [0.036, 0.198, -7.421], [-4.336, 4.599, -5.42], [-4.336, 10.731, -5.42], [0.0, 4.599, -5.42], [-2.168, 9.198, -5.42], [-6.504, 9.198, -5.42], [-2.168, 3.066, -5.42], [-2.168, 7.665, -3.252], [-6.504, 7.665, -3.252], [-2.168, 1.533, -3.252], [-4.336, 6.132, -3.252], [-4.336, 12.264, -3.252], [0.0, 6.132, -3.252], [-4.336, 4.599, -1.084], [-4.336, 10.731, -1.084], [0.0, 4.599, -1.084], [-2.168, 9.198, -1.084], [-6.504, 9.198, -1.084], [-2.168, 3.066, -1.084], [-2.168, 7.665, 1.084], [-6.504, 7.665, 1.084], [-2.168, 1.533, 1.084], [-4.336, 6.132, 1.084], [4.336, 6.132, 1.084], [0.0, 6.132, 1.084], [-4.336, 4.599, 3.252], [-4.336, 10.731, 3.252], [0.0, 4.599, 3.252], [-2.168, 9.198, 3.252], [-6.504, 9.198, 3.252], [-2.168, 3.066, 3.252], [-2.168, 7.665, 5.42], [-6.504, 7.665, 5.42], [-2.168, 1.533, 5.42], [-4.336, 6.132, 5.42], [4.336, 6.132, 5.42], [0.0, 6.132, 5.42], [-6.413, 9.316, 7.503], [-2.137, 9.198, 7.493], [-0.05, 4.579, 7.655], [-4.213, 10.845, 7.732], [-2.151, 2.815, 7.802], [-4.553, 5.175, 7.931], [-0.11, 8.945, 9.071], [-6.62, 5.298, 9.61], [-2.443, 7.471, 9.483], [-6.008, 7.889, 9.729], [-2.475, 4.779, 9.554], [-0.072, 6.222, 9.689], [2.36, 7.249, 9.913], [0.99, 3.761, 10.337], [-4.938, 11.207, 10.317], [-4.494, 4.244, 11.117], [-3.974, 8.739, 11.252], [-1.444, 3.033, 11.655], [0.262, 7.976, 11.84], [-5.511, 6.318, 11.988], [1.099, 1.896, 12.062], [-0.398, 5.293, 12.019], [2.292, 4.48, 12.305], [-3.221, 11.095, 12.26], [-2.87, 5.23, 12.747], [-2.155, 7.819, 12.832], [3.505, 6.657, 12.759], [-5.575, 8.642, 13.599], [-2.68, 2.456, 13.855], [1.005, 6.05, 13.9], [-4.552, 6.244, 14.494], [-0.955, 4.203, 14.418], [-3.06, 9.846, 14.441], [-5.183, 11.104, 14.739], [-0.715, 8.316, 14.877], [0.927, 2.326, 15.089], [-1.292, 1.095, 15.627], [-3.09, 7.584, 16.184], [-5.284, 4.546, 16.188], [-7.503, 6.025, 16.131], [1.268, 4.654, 16.236], [-5.235, 9.178, 16.35], [-2.936, 3.139, 16.25], [-0.914, 6.078, 16.295], [-5.266, 6.826, 17.734], [-3.083, 9.942, 17.775], [1.21, 2.239, 17.767], [3.4, 5.37, 17.814], [-0.913, 3.83, 17.835], [1.288, 6.93, 17.782], [-3.085, 5.352, 17.777], [-0.898, 8.39, 17.725], [-7.426, 6.102, 19.286], [-5.253, 9.163, 19.305], [-0.905, 1.512, 19.296], [1.269, 4.579, 19.339], [-3.054, 3.07, 19.324], [-0.906, 6.101, 19.376], [-5.251, 4.565, 19.253], [-3.082, 7.629, 19.302], [3.459, 5.383, 20.873], [1.237, 2.243, 20.856], [1.323, 6.895, 20.872], [-0.893, 3.811, 20.908], [-0.88, 8.417, 20.732], [-3.061, 5.318, 20.884], [-3.055, 9.961, 20.823], [-5.26, 6.83, 20.773]]}}, {"contact_face": "(111)", "contact_strains_percent": [2.2, -3.2], "area_angstrom2": 106.4, "formula": "Ga51Pt97Sb48", "electron_barrier_eV": 0.39, "hole_barrier_eV": 0.15, "interface_energy_J_per_m2": -1.46, "rough_electron_barriers_at_the_semiconductors_upper_and_lower_faces_from_the_field_in_its_middle_eV": [0.29, 0.48], "depth_of_the_deepest_atom_whose_bonding_differs_from_the_bulks_angstrom": 4.3, "k_mesh": [4, 2, 1], "largest_force_eV_per_angstrom": 0.076, "relaxation_settled": true, "thickest_mixed_layer_angstrom": 7.1, "contact_atoms": 97, "contact_atoms_over_3.6_angstrom_from_the_semiconductors": 26, "structure_from_the_learned_potential": {"lattice_angstrom": [[4.336, 6.132, 0.0], [-13.008, 6.132, 0.0], [-5.728, 1.667, 38.87]], "species": ["Ga", "Pt", "Pt", "Pt", "Pt", "Pt", "Pt", "Pt", "Pt", "Pt", "Pt", "Pt", "Pt", "Pt", "Pt", "Pt", "Ga", "Pt", "Pt", "Ga", "Ga", "Pt", "Ga", "Pt", "Sb", "Sb", "Ga", "Pt", "Pt", "Pt", "Pt", "Pt", "Ga", "Pt", "Ga", "Pt", "Pt", "Sb", "Ga", "Sb", "Sb", "Pt", "Sb", "Sb", "Pt", "Sb", "Pt", "Pt", "Pt", "Pt", "Ga", "Sb", "Ga", "Ga", "Sb", "Ga", "Sb", "Sb", "Sb", "Sb", "Sb", "Sb", "Ga", "Ga", "Ga", "Ga", "Sb", "Sb", "Sb", "Sb", "Ga", "Ga", "Ga", "Ga", "Sb", "Sb", "Sb", "Sb", "Ga", "Ga", "Ga", "Ga", "Sb", "Sb", "Sb", "Sb", "Ga", "Ga", "Ga", "Ga", "Sb", "Sb", "Sb", "Sb", "Ga", "Ga", "Ga", "Ga", "Sb", "Sb", "Sb", "Sb", "Ga", "Ga", "Ga", "Ga", "Ga", "Ga", "Sb", "Ga", "Ga", "Sb", "Sb", "Sb", "Sb", "Sb", "Pt", "Sb", "Pt", "Pt", "Sb", "Ga", "Ga", "Sb", "Pt", "Sb", "Ga", "Sb", "Pt", "Pt", "Pt", "Pt", "Pt", "Pt", "Pt", "Pt", "Pt", "Sb", "Pt", "Pt", "Ga", "Ga", "Pt", "Pt", "Ga", "Ga", "Ga", "Ga", "Pt", "Pt", "Pt", "Pt", "Pt", "Pt", "Pt", "Pt", "Pt", "Pt", "Pt", "Pt", "Pt", "Pt", "Ga", "Pt", "Pt", "Pt", "Pt", "Pt", "Pt", "Pt", "Pt", "Pt", "Pt", "Pt", "Pt", "Pt", "Pt", "Pt", "Pt", "Pt", "Pt", "Pt", "Pt", "Pt", "Pt", "Pt", "Pt", "Pt", "Pt", "Pt", "Pt", "Pt", "Pt", "Pt", "Pt", "Pt"], "cartesian_positions_angstrom": [[-3.974, 7.069, -16.173], [-9.303, 5.453, -16.053], [-4.83, 4.494, -16.065], [-5.757, 8.87, -16.004], [-2.826, 2.492, -16.056], [0.68, 5.887, -15.974], [-7.409, 3.551, -15.988], [-0.114, 3.24, -15.921], [-0.89, 0.567, -15.906], [-1.184, 7.851, -15.944], [-2.079, 5.245, -15.884], [2.637, 3.916, -15.676], [-8.365, 8.096, -15.643], [-7.701, 10.857, -15.696], [-11.188, 7.364, -15.515], [-6.836, 5.832, -14.476], [2.242, 5.812, -13.964], [-3.93, 6.227, -13.816], [-4.576, 10.116, -13.753], [-4.596, 3.781, -13.75], [-5.848, 7.938, -13.71], [0.419, 7.521, -13.732], [-8.605, 9.651, -13.654], [-1.954, 3.44, -13.67], [-9.363, 6.588, -13.597], [0.513, 2.516, -13.519], [-1.384, 5.891, -13.522], [-2.348, 8.515, -13.335], [-12.481, 6.04, -13.027], [2.258, 3.99, -12.319], [-5.881, 5.046, -12.019], [-6.672, 9.655, -12.014], [-2.991, 2.309, -11.542], [-9.066, 8.14, -11.484], [-8.003, 3.916, -11.444], [0.448, 5.974, -11.449], [-2.277, 4.816, -11.302], [3.144, 6.293, -11.002], [-11.236, 7.06, -10.913], [-2.304, 7.453, -10.907], [-6.288, 7.292, -10.777], [-9.796, 5.17, -10.176], [-4.458, 4.398, -9.915], [-0.228, 4.112, -9.708], [2.608, 4.069, -9.533], [-7.769, 9.878, -9.549], [-0.125, 7.935, -9.388], [-4.282, 8.694, -9.341], [0.106, 1.49, -9.082], [-8.297, 7.178, -8.98], [-8.504, 4.83, -8.118], [-10.607, 8.087, -7.873], [3.562, 5.606, -7.803], [0.108, 5.901, -7.778], [-2.28, 1.786, -7.75], [-4.211, 5.951, -7.687], [-2.272, 7.84, -7.707], [-6.179, 7.737, -7.569], [-8.672, 4.599, -5.42], [-4.336, 4.599, -5.42], [-8.672, 10.731, -5.42], [0.0, 4.599, -5.42], [-6.504, 9.198, -5.42], [-6.504, 3.066, -5.42], [-10.84, 9.198, -5.42], [-2.168, 3.066, -5.42], [-6.504, 7.665, -3.252], [-2.168, 7.665, -3.252], [-10.84, 7.665, -3.252], [-2.168, 1.533, -3.252], [-8.672, 6.132, -3.252], [-4.336, 6.132, -3.252], [0.0, 0.0, -3.252], [0.0, 6.132, -3.252], [-8.672, 4.599, -1.084], [-4.336, 4.599, -1.084], [-8.672, 10.731, -1.084], [0.0, 4.599, -1.084], [-6.504, 9.198, -1.084], [-6.504, 3.066, -1.084], [-10.84, 9.198, -1.084], [-2.168, 3.066, -1.084], [-6.504, 7.665, 1.084], [-2.168, 7.665, 1.084], [-10.84, 7.665, 1.084], [-2.168, 1.533, 1.084], [-8.672, 6.132, 1.084], [-4.336, 6.132, 1.084], [-13.008, 6.132, 1.084], [0.0, 6.132, 1.084], [-8.672, 4.599, 3.252], [-4.336, 4.599, 3.252], [-8.672, 10.731, 3.252], [0.0, 4.599, 3.252], [-6.504, 9.198, 3.252], [-6.504, 3.066, 3.252], [2.168, 3.066, 3.252], [-2.168, 3.066, 3.252], [-6.504, 7.665, 5.42], [-2.168, 7.665, 5.42], [-10.84, 7.665, 5.42], [-2.168, 1.533, 5.42], [-8.672, 6.132, 5.42], [-4.336, 6.132, 5.42], [-13.008, 6.132, 5.42], [0.0, 6.132, 5.42], [-2.065, 3.28, 7.351], [-10.738, 9.24, 7.495], [0.118, 4.686, 7.612], [-6.578, 9.196, 7.615], [-2.179, 9.183, 7.664], [-8.722, 4.617, 7.692], [-8.684, 10.902, 7.716], [-4.211, 4.754, 7.912], [-6.098, 7.021, 9.308], [-2.472, 1.626, 9.444], [-8.49, 8.648, 9.475], [-11.053, 7.779, 9.738], [-4.996, 2.769, 9.684], [-0.001, 6.019, 9.836], [-2.581, 6.804, 9.801], [-8.818, 6.135, 9.999], [-8.917, 11.058, 10.47], [0.616, 3.792, 11.095], [-4.554, 7.908, 11.236], [-6.776, 3.698, 11.506], [-3.585, 3.898, 11.498], [-6.989, 9.18, 11.599], [-1.49, 2.362, 11.722], [-11.513, 6.136, 11.771], [2.212, 5.724, 11.79], [-1.734, 5.44, 11.916], [-7.043, 6.378, 11.934], [-9.24, 4.615, 11.911], [0.16, 7.571, 12.173], [0.029, 3.626, 13.65], [-5.081, 3.657, 13.608], [-5.018, 6.498, 13.695], [-3.636, 8.886, 13.696], [-0.435, 0.668, 13.642], [-10.08, 10.322, 13.718], [-1.712, 7.304, 13.821], [-8.197, 8.635, 13.799], [-10.917, 7.874, 13.839], [-7.214, 11.114, 13.967], [-8.759, 6.096, 13.882], [-2.516, 2.656, 13.988], [0.79, 6.048, 14.014], [-2.87, 5.159, 14.431], [-8.439, 4.321, 15.847], [1.409, 4.494, 15.906], [-2.129, 1.053, 15.878], [-5.731, 5.056, 15.948], [-6.77, 9.619, 15.941], [-0.723, 6.335, 15.984], [-10.438, 6.162, 15.945], [-7.62, 6.977, 15.978], [-4.876, 7.71, 15.99], [-8.858, 11.426, 15.942], [-2.25, 8.54, 16.04], [-3.949, 3.064, 16.11], [-1.246, 3.672, 16.113], [0.543, 1.819, 15.994], [-9.631, 8.784, 16.098], [1.756, 3.005, 18.272], [-12.038, 6.499, 18.228], [-8.47, 9.965, 18.301], [-0.138, 4.95, 18.367], [-0.937, 2.227, 18.372], [2.552, 5.671, 18.236], [-2.78, 4.183, 18.408], [0.698, 7.596, 18.29], [-4.616, 6.129, 18.277], [-5.455, 3.447, 18.376], [-2.013, 6.867, 18.335], [-6.505, 8.076, 18.294], [-7.314, 5.396, 18.258], [-3.829, 8.835, 18.293], [-9.239, 7.284, 18.331], [-5.733, 10.76, 18.235], [0.247, 3.367, 20.717], [-0.5, 0.732, 20.594], [-10.018, 10.316, 20.563], [-1.61, 5.31, 20.786], [-2.425, 2.638, 20.774], [1.056, 6.067, 20.611], [-4.277, 4.572, 20.721], [-0.733, 8.017, 20.727], [-6.218, 6.477, 20.63], [-6.982, 3.793, 20.591], [-3.481, 7.228, 20.637], [-8.105, 8.411, 20.638], [-8.915, 5.737, 20.545], [-5.381, 9.177, 20.566], [-10.854, 7.665, 20.581], [-7.29, 11.096, 20.575]]}, "structure_relaxed_in_r2scan": {"lattice_angstrom": [[4.336, 6.132, 0.0], [-13.008, 6.132, 0.0], [-5.775, 1.661, 38.819]], "species": ["Ga", "Pt", "Pt", "Pt", "Pt", "Pt", "Pt", "Pt", "Pt", "Pt", "Pt", "Pt", "Pt", "Pt", "Pt", "Pt", "Ga", "Pt", "Pt", "Ga", "Ga", "Pt", "Ga", "Pt", "Sb", "Sb", "Ga", "Pt", "Pt", "Pt", "Pt", "Pt", "Ga", "Pt", "Ga", "Pt", "Pt", "Sb", "Ga", "Sb", "Sb", "Pt", "Sb", "Sb", "Pt", "Sb", "Pt", "Pt", "Pt", "Pt", "Ga", "Sb", "Ga", "Ga", "Sb", "Ga", "Sb", "Sb", "Sb", "Sb", "Sb", "Sb", "Ga", "Ga", "Ga", "Ga", "Sb", "Sb", "Sb", "Sb", "Ga", "Ga", "Ga", "Ga", "Sb", "Sb", "Sb", "Sb", "Ga", "Ga", "Ga", "Ga", "Sb", "Sb", "Sb", "Sb", "Ga", "Ga", "Ga", "Ga", "Sb", "Sb", "Sb", "Sb", "Ga", "Ga", "Ga", "Ga", "Sb", "Sb", "Sb", "Sb", "Ga", "Ga", "Ga", "Ga", "Ga", "Ga", "Sb", "Ga", "Ga", "Sb", "Sb", "Sb", "Sb", "Sb", "Pt", "Sb", "Pt", "Pt", "Sb", "Ga", "Ga", "Sb", "Pt", "Sb", "Ga", "Sb", "Pt", "Pt", "Pt", "Pt", "Pt", "Pt", "Pt", "Pt", "Pt", "Sb", "Pt", "Pt", "Ga", "Ga", "Pt", "Pt", "Ga", "Ga", "Ga", "Ga", "Pt", "Pt", "Pt", "Pt", "Pt", "Pt", "Pt", "Pt", "Pt", "Pt", "Pt", "Pt", "Pt", "Pt", "Ga", "Pt", "Pt", "Pt", "Pt", "Pt", "Pt", "Pt", "Pt", "Pt", "Pt", "Pt", "Pt", "Pt", "Pt", "Pt", "Pt", "Pt", "Pt", "Pt", "Pt", "Pt", "Pt", "Pt", "Pt", "Pt", "Pt", "Pt", "Pt", "Pt", "Pt", "Pt", "Pt", "Pt"], "cartesian_positions_angstrom": [[-3.94, 7.074, -16.154], [-9.32, 5.457, -16.067], [-4.838, 4.46, -16.01], [-5.772, 8.882, -16.011], [-2.846, 2.458, -16.008], [0.641, 5.855, -15.95], [-7.412, 3.535, -15.982], [-0.14, 3.199, -15.911], [-0.935, 0.508, -15.898], [-1.192, 7.826, -15.894], [-2.1, 5.208, -15.837], [2.618, 3.903, -15.738], [-8.359, 8.072, -15.676], [-7.726, 10.837, -15.771], [-11.197, 7.367, -15.606], [-6.824, 5.76, -14.406], [2.181, 5.703, -13.958], [-3.984, 6.227, -13.788], [-4.562, 10.064, -13.769], [-4.585, 3.76, -13.69], [-5.902, 7.917, -13.743], [0.425, 7.471, -13.664], [-8.669, 9.653, -13.719], [-1.914, 3.413, -13.646], [-9.357, 6.548, -13.676], [0.561, 2.457, -13.535], [-1.425, 5.914, -13.51], [-2.347, 8.51, -13.264], [-12.339, 5.98, -13.046], [2.252, 3.923, -12.247], [-5.936, 4.975, -11.94], [-6.712, 9.657, -12.08], [-3.027, 2.336, -11.529], [-8.992, 8.081, -11.576], [-8.124, 3.93, -11.404], [0.631, 5.934, -11.357], [-2.411, 4.86, -11.355], [3.265, 6.292, -11.07], [-11.16, 7.08, -10.891], [-2.357, 7.458, -10.872], [-6.331, 7.288, -10.791], [-9.922, 5.086, -10.113], [-4.513, 4.362, -9.853], [-0.474, 4.137, -9.7], [2.276, 4.364, -9.406], [-8.068, 9.832, -9.676], [-0.173, 7.881, -9.377], [-4.314, 8.622, -9.328], [0.107, 1.536, -9.15], [-8.386, 7.18, -9.013], [-8.555, 4.805, -8.116], [-10.666, 8.216, -7.907], [3.634, 5.736, -7.763], [0.566, 5.768, -7.832], [-2.283, 1.928, -7.793], [-4.231, 5.957, -7.686], [-2.278, 7.82, -7.7], [-6.244, 7.69, -7.575], [-8.672, 4.599, -5.42], [-4.336, 4.599, -5.42], [-8.672, 10.731, -5.42], [0.0, 4.599, -5.42], [-6.504, 9.198, -5.42], [-6.504, 3.066, -5.42], [-10.84, 9.198, -5.42], [-2.168, 3.066, -5.42], [-6.504, 7.665, -3.252], [-2.168, 7.665, -3.252], [-10.84, 7.665, -3.252], [-2.168, 1.533, -3.252], [-8.672, 6.132, -3.252], [-4.336, 6.132, -3.252], [0.0, 0.0, -3.252], [0.0, 6.132, -3.252], [-8.672, 4.599, -1.084], [-4.336, 4.599, -1.084], [-8.672, 10.731, -1.084], [0.0, 4.599, -1.084], [-6.504, 9.198, -1.084], [-6.504, 3.066, -1.084], [-10.84, 9.198, -1.084], [-2.168, 3.066, -1.084], [-6.504, 7.665, 1.084], [-2.168, 7.665, 1.084], [-10.84, 7.665, 1.084], [-2.168, 1.533, 1.084], [-8.672, 6.132, 1.084], [-4.336, 6.132, 1.084], [-13.008, 6.132, 1.084], [0.0, 6.132, 1.084], [-8.672, 4.599, 3.252], [-4.336, 4.599, 3.252], [-8.672, 10.731, 3.252], [0.0, 4.599, 3.252], [-6.504, 9.198, 3.252], [-6.504, 3.066, 3.252], [2.168, 3.066, 3.252], [-2.168, 3.066, 3.252], [-6.504, 7.665, 5.42], [-2.168, 7.665, 5.42], [-10.84, 7.665, 5.42], [-2.168, 1.533, 5.42], [-8.672, 6.132, 5.42], [-4.336, 6.132, 5.42], [-13.008, 6.132, 5.42], [0.0, 6.132, 5.42], [-2.074, 3.273, 7.337], [-10.767, 9.302, 7.433], [0.09, 4.69, 7.598], [-6.6, 9.195, 7.622], [-2.162, 9.224, 7.675], [-8.736, 4.62, 7.746], [-8.705, 10.914, 7.714], [-4.206, 4.752, 7.853], [-6.09, 6.992, 9.317], [-2.505, 1.676, 9.424], [-8.391, 8.596, 9.476], [-10.99, 7.857, 9.696], [-5.014, 2.782, 9.743], [0.048, 5.986, 9.854], [-2.544, 6.792, 9.824], [-8.885, 6.107, 10.081], [-8.805, 11.081, 10.482], [0.689, 3.79, 11.186], [-4.546, 7.891, 11.223], [-6.812, 3.665, 11.534], [-3.557, 3.898, 11.556], [-6.984, 9.149, 11.632], [-1.477, 2.365, 11.68], [-11.4, 6.208, 11.736], [2.285, 5.759, 11.758], [-1.691, 5.434, 11.916], [-7.02, 6.346, 11.88], [-9.246, 4.581, 12.058], [0.179, 7.55, 12.16], [-0.058, 3.619, 13.682], [-5.08, 3.634, 13.596], [-5.045, 6.468, 13.726], [-3.65, 8.844, 13.725], [-0.337, 0.651, 13.634], [-10.009, 10.379, 13.729], [-1.716, 7.282, 13.822], [-8.159, 8.672, 13.849], [-10.89, 7.967, 13.831], [-7.124, 11.132, 13.961], [-8.729, 6.163, 13.92], [-2.508, 2.598, 13.984], [0.796, 6.028, 13.995], [-2.862, 5.118, 14.382], [-8.44, 4.322, 15.873], [1.408, 4.506, 15.897], [-2.113, 1.034, 15.864], [-5.732, 5.046, 15.967], [-6.768, 9.627, 15.974], [-0.725, 6.34, 15.98], [-10.413, 6.186, 15.954], [-7.618, 6.982, 16.015], [-4.872, 7.707, 15.998], [-8.812, 11.44, 15.959], [-2.25, 8.532, 16.041], [-3.94, 3.067, 16.091], [-1.257, 3.677, 16.126], [0.579, 1.838, 16.044], [-9.626, 8.815, 16.106], [1.757, 3.007, 18.272], [-12.027, 6.496, 18.238], [-8.453, 9.948, 18.301], [-0.136, 4.926, 18.335], [-0.958, 2.214, 18.348], [2.566, 5.664, 18.222], [-2.792, 4.195, 18.393], [0.697, 7.589, 18.262], [-4.624, 6.125, 18.284], [-5.465, 3.43, 18.355], [-2.01, 6.869, 18.317], [-6.504, 8.061, 18.302], [-7.326, 5.382, 18.276], [-3.837, 8.836, 18.283], [-9.244, 7.272, 18.337], [-5.729, 10.752, 18.255], [0.222, 3.34, 20.664], [-0.528, 0.694, 20.558], [-10.042, 10.286, 20.531], [-1.64, 5.284, 20.7], [-2.466, 2.616, 20.679], [1.038, 6.044, 20.553], [-4.339, 4.535, 20.68], [-0.78, 7.979, 20.662], [-6.274, 6.435, 20.612], [-7.037, 3.754, 20.579], [-3.531, 7.199, 20.601], [-8.122, 8.387, 20.621], [-8.95, 5.708, 20.57], [-5.414, 9.137, 20.568], [-10.875, 7.636, 20.588], [-7.298, 11.07, 20.568]]}}, {"contact_face": "(110)", "contact_strains_percent": [3.8, 3.8], "area_angstrom2": 106.4, "formula": "Ga54Pt90Sb54", "electron_barrier_eV": 0.42, "hole_barrier_eV": 0.12, "interface_energy_J_per_m2": -1.37, "depth_of_the_deepest_atom_whose_bonding_differs_from_the_bulks_angstrom": 4.6, "k_mesh": [4, 2, 1], "largest_force_eV_per_angstrom": 0.049, "relaxation_settled": true, "thickest_mixed_layer_angstrom": 7.9, "contact_atoms": 90, "contact_atoms_over_3.6_angstrom_from_the_semiconductors": 18, "structure_from_the_learned_potential": {"lattice_angstrom": [[8.672, 0.0, 0.0], [0.0, 12.264, 0.0], [-3.303, -2.27, 40.409]], "species": ["Ga", "Ga", "Sb", "Pt", "Pt", "Pt", "Pt", "Pt", "Pt", "Ga", "Sb", "Pt", "Pt", "Pt", "Pt", "Sb", "Sb", "Sb", "Pt", "Pt", "Pt", "Pt", "Pt", "Ga", "Sb", "Ga", "Pt", "Pt", "Ga", "Pt", "Pt", "Pt", "Ga", "Pt", "Ga", "Sb", "Ga", "Pt", "Pt", "Pt", "Sb", "Ga", "Ga", "Ga", "Sb", "Sb", "Pt", "Pt", "Ga", "Pt", "Sb", "Sb", "Sb", "Ga", "Sb", "Sb", "Sb", "Sb", "Ga", "Ga", "Ga", "Sb", "Sb", "Sb", "Sb", "Ga", "Ga", "Ga", "Ga", "Sb", "Sb", "Sb", "Sb", "Ga", "Ga", "Ga", "Ga", "Sb", "Sb", "Sb", "Sb", "Ga", "Ga", "Ga", "Ga", "Sb", "Sb", "Sb", "Sb", "Ga", "Ga", "Ga", "Ga", "Sb", "Sb", "Sb", "Sb", "Ga", "Ga", "Ga", "Ga", "Sb", "Sb", "Sb", "Sb", "Ga", "Ga", "Ga", "Ga", "Ga", "Ga", "Sb", "Sb", "Ga", "Ga", "Sb", "Sb", "Sb", "Sb", "Pt", "Sb", "Ga", "Sb", "Ga", "Pt", "Pt", "Pt", "Ga", "Pt", "Pt", "Pt", "Ga", "Sb", "Pt", "Sb", "Pt", "Ga", "Ga", "Pt", "Pt", "Pt", "Ga", "Pt", "Sb", "Pt", "Pt", "Pt", "Pt", "Sb", "Pt", "Sb", "Ga", "Ga", "Pt", "Pt", "Pt", "Pt", "Pt", "Pt", "Pt", "Pt", "Pt", "Pt", "Pt", "Pt", "Pt", "Pt", "Pt", "Pt", "Pt", "Pt", "Pt", "Pt", "Pt", "Pt", "Pt", "Pt", "Pt", "Pt", "Pt", "Pt", "Pt", "Pt", "Pt", "Pt", "Pt", "Pt", "Pt", "Pt", "Pt", "Pt", "Pt", "Pt", "Pt", "Pt", "Pt", "Pt", "Pt"], "cartesian_positions_angstrom": [[3.322, 12.034, -17.788], [4.274, 9.216, -17.857], [2.217, 2.65, -17.694], [7.809, 10.793, -17.606], [7.053, 1.168, -17.555], [6.087, 3.849, -17.603], [8.847, 8.166, -17.42], [5.081, 6.752, -17.773], [1.38, 5.198, -17.272], [3.903, 5.052, -16.492], [7.267, 6.126, -16.309], [5.271, 11.314, -16.343], [4.825, 1.818, -16.179], [6.413, 8.736, -16.23], [2.258, 0.715, -15.681], [1.839, 7.221, -15.624], [1.035, 10.498, -15.883], [8.458, 1.757, -15.441], [3.519, 9.305, -15.504], [8.724, 4.329, -14.91], [2.794, 3.425, -14.973], [5.679, 4.286, -14.806], [6.512, 12.677, -14.319], [5.475, 8.361, -14.038], [4.116, 11.479, -13.862], [4.962, 2.245, -13.56], [7.869, 9.492, -13.888], [9.175, -0.294, -13.529], [3.774, 5.302, -13.576], [0.427, 6.866, -13.403], [2.776, 1.358, -12.89], [3.146, 7.706, -13.232], [7.086, 5.356, -13.032], [7.376, 2.849, -12.83], [1.386, 3.712, -12.852], [1.452, 9.692, -12.48], [6.826, 11.306, -12.276], [6.746, 7.609, -11.991], [4.901, 9.663, -11.876], [2.378, 5.506, -11.439], [0.481, 1.279, -11.402], [4.488, 7.022, -11.228], [4.127, 1.102, -10.789], [6.668, 3.575, -10.569], [0.32, 7.153, -10.748], [3.82, 10.844, -9.757], [6.624, 1.061, -10.557], [1.731, 9.213, -9.898], [6.346, 9.159, -9.87], [2.33, 2.808, -10.144], [4.298, 4.586, -9.745], [8.34, 10.975, -9.675], [9.008, 4.552, -9.507], [4.345, 12.275, -7.526], [6.478, 1.567, -7.836], [2.209, 7.831, -7.664], [2.204, 1.616, -7.726], [6.499, 7.668, -7.612], [4.312, 6.162, -7.562], [8.779, 6.247, -7.448], [-0.008, 0.129, -7.463], [0.0, 10.731, -5.42], [0.0, 4.599, -5.42], [4.336, 10.731, -5.42], [4.336, 4.599, -5.42], [2.168, 3.066, -5.42], [2.168, 9.198, -5.42], [6.504, 3.066, -5.42], [6.504, 9.198, -5.42], [2.168, 1.533, -3.252], [2.168, 7.665, -3.252], [6.504, 1.533, -3.252], [6.504, 7.665, -3.252], [4.336, 6.132, -3.252], [4.336, 0.0, -3.252], [0.0, 6.132, -3.252], [0.0, 0.0, -3.252], [4.336, 4.599, -1.084], [4.336, 10.731, -1.084], [0.0, 4.599, -1.084], [0.0, 10.731, -1.084], [6.504, 9.198, -1.084], [6.504, 3.066, -1.084], [2.168, 9.198, -1.084], [2.168, 3.066, -1.084], [6.504, 7.665, 1.084], [6.504, 1.533, 1.084], [2.168, 7.665, 1.084], [2.168, 1.533, 1.084], [0.0, 0.0, 1.084], [0.0, 6.132, 1.084], [4.336, 0.0, 1.084], [4.336, 6.132, 1.084], [0.0, 10.731, 3.252], [0.0, 4.599, 3.252], [4.336, 10.731, 3.252], [4.336, 4.599, 3.252], [2.168, 3.066, 3.252], [2.168, 9.198, 3.252], [6.504, 3.066, 3.252], [6.504, 9.198, 3.252], [2.168, 1.533, 5.42], [2.168, 7.665, 5.42], [6.504, 1.533, 5.42], [6.504, 7.665, 5.42], [4.336, 6.132, 5.42], [4.336, 0.0, 5.42], [0.0, 6.132, 5.42], [0.0, 0.0, 5.42], [2.35, 3.265, 7.387], [6.448, 3.228, 7.471], [0.067, 4.59, 7.556], [8.555, 10.705, 7.63], [6.347, 9.145, 7.616], [2.074, 9.191, 7.617], [4.416, 4.897, 7.699], [4.26, 10.786, 7.749], [5.915, 7.189, 9.578], [2.465, 2.149, 9.854], [1.419, 4.907, 9.806], [1.678, 7.508, 9.787], [-0.016, 11.953, 9.985], [6.455, 2.631, 10.113], [4.556, 11.905, 10.302], [0.167, 1.947, 11.045], [8.067, 7.293, 11.146], [2.22, 12.154, 11.258], [3.419, 4.589, 11.303], [5.905, 5.074, 11.27], [6.592, 0.272, 11.453], [3.891, 7.342, 11.245], [8.384, 4.479, 11.53], [8.1, 9.915, 11.699], [4.364, 2.26, 11.722], [3.576, 9.839, 12.091], [1.601, 6.058, 12.418], [6.065, 7.767, 12.75], [0.944, 0.741, 13.299], [5.989, 10.415, 13.198], [1.369, 10.365, 13.428], [4.201, 5.779, 13.471], [5.079, 0.638, 13.498], [7.596, 5.935, 13.592], [5.871, 3.543, 13.672], [8.48, 3.079, 13.623], [2.891, 1.778, 14.438], [4.708, 8.51, 14.707], [7.409, 0.615, 14.482], [1.004, 7.692, 14.411], [3.669, 11.244, 14.634], [2.027, 4.287, 14.562], [8.054, 10.453, 14.898], [5.737, 6.226, 15.334], [7.392, 8.041, 15.723], [4.441, 3.834, 15.846], [2.304, 9.295, 16.008], [1.271, 12.007, 15.835], [3.107, 6.533, 15.884], [5.1, 1.065, 16.032], [5.937, 10.58, 16.113], [8.023, 5.042, 16.145], [0.287, 2.354, 16.12], [0.782, 7.166, 17.291], [5.685, 5.643, 17.633], [1.842, 4.401, 17.236], [8.528, 9.946, 17.346], [4.727, 8.446, 17.435], [7.487, 0.32, 17.302], [3.597, 11.295, 17.435], [6.608, 2.966, 17.424], [2.744, 1.704, 17.326], [7.112, 7.793, 18.738], [3.219, 6.452, 18.634], [8.078, 5.052, 18.846], [6.103, 10.505, 18.81], [2.237, 9.195, 18.694], [5.142, 0.981, 18.786], [1.241, 11.936, 18.712], [4.208, 3.645, 18.701], [0.34, 2.368, 18.75], [4.731, 8.451, 20.081], [0.781, 7.132, 20.063], [5.702, 5.746, 20.268], [3.73, 11.242, 20.122], [8.491, 9.831, 20.118], [2.76, 1.679, 20.068], [7.551, 0.292, 20.049], [1.835, 4.421, 19.952], [6.609, 3.012, 20.233], [2.26, 9.165, 21.362], [7.22, 7.85, 21.747], [3.253, 6.458, 21.338], [1.264, 11.849, 21.476], [6.171, 10.48, 21.628], [0.394, 2.373, 21.457], [5.199, 0.977, 21.593], [7.974, 5.1, 21.646], [4.262, 3.656, 21.496]]}, "structure_relaxed_in_r2scan": {"lattice_angstrom": [[8.672, 0.0, 0.0], [0.0, 12.264, 0.0], [-3.327, -2.261, 40.371]], "species": ["Ga", "Ga", "Sb", "Pt", "Pt", "Pt", "Pt", "Pt", "Pt", "Ga", "Sb", "Pt", "Pt", "Pt", "Pt", "Sb", "Sb", "Sb", "Pt", "Pt", "Pt", "Pt", "Pt", "Ga", "Sb", "Ga", "Pt", "Pt", "Ga", "Pt", "Pt", "Pt", "Ga", "Pt", "Ga", "Sb", "Ga", "Pt", "Pt", "Pt", "Sb", "Ga", "Ga", "Ga", "Sb", "Sb", "Pt", "Pt", "Ga", "Pt", "Sb", "Sb", "Sb", "Ga", "Sb", "Sb", "Sb", "Sb", "Ga", "Ga", "Ga", "Sb", "Sb", "Sb", "Sb", "Ga", "Ga", "Ga", "Ga", "Sb", "Sb", "Sb", "Sb", "Ga", "Ga", "Ga", "Ga", "Sb", "Sb", "Sb", "Sb", "Ga", "Ga", "Ga", "Ga", "Sb", "Sb", "Sb", "Sb", "Ga", "Ga", "Ga", "Ga", "Sb", "Sb", "Sb", "Sb", "Ga", "Ga", "Ga", "Ga", "Sb", "Sb", "Sb", "Sb", "Ga", "Ga", "Ga", "Ga", "Ga", "Ga", "Sb", "Sb", "Ga", "Ga", "Sb", "Sb", "Sb", "Sb", "Pt", "Sb", "Ga", "Sb", "Ga", "Pt", "Pt", "Pt", "Ga", "Pt", "Pt", "Pt", "Ga", "Sb", "Pt", "Sb", "Pt", "Ga", "Ga", "Pt", "Pt", "Pt", "Ga", "Pt", "Sb", "Pt", "Pt", "Pt", "Pt", "Sb", "Pt", "Sb", "Ga", "Ga", "Pt", "Pt", "Pt", "Pt", "Pt", "Pt", "Pt", "Pt", "Pt", "Pt", "Pt", "Pt", "Pt", "Pt", "Pt", "Pt", "Pt", "Pt", "Pt", "Pt", "Pt", "Pt", "Pt", "Pt", "Pt", "Pt", "Pt", "Pt", "Pt", "Pt", "Pt", "Pt", "Pt", "Pt", "Pt", "Pt", "Pt", "Pt", "Pt", "Pt", "Pt", "Pt", "Pt", "Pt", "Pt"], "cartesian_positions_angstrom": [[3.315, 12.009, -17.807], [4.276, 9.19, -17.813], [2.226, 2.57, -17.722], [7.761, 10.852, -17.59], [7.036, 1.198, -17.532], [6.113, 3.845, -17.575], [8.778, 8.227, -17.402], [5.106, 6.694, -17.83], [1.459, 5.087, -17.22], [3.982, 4.966, -16.513], [7.227, 6.186, -16.298], [5.231, 11.32, -16.325], [4.801, 1.841, -16.199], [6.387, 8.757, -16.205], [2.214, 0.737, -15.707], [1.82, 7.218, -15.708], [1.06, 10.477, -15.945], [8.428, 1.769, -15.426], [3.526, 9.284, -15.418], [8.684, 4.338, -14.94], [2.762, 3.416, -14.971], [5.703, 4.281, -14.76], [6.511, 12.657, -14.31], [5.475, 8.375, -13.994], [4.146, 11.442, -13.796], [4.94, 2.213, -13.615], [7.889, 9.481, -13.857], [9.187, -0.301, -13.602], [3.756, 5.253, -13.596], [0.402, 6.84, -13.443], [2.785, 1.299, -12.914], [3.09, 7.626, -13.239], [7.057, 5.356, -13.012], [7.342, 2.863, -12.786], [1.316, 3.688, -12.885], [1.455, 9.722, -12.487], [6.794, 11.204, -12.32], [6.752, 7.6, -11.998], [4.737, 9.528, -11.772], [2.397, 5.416, -11.449], [0.522, 1.319, -11.472], [4.482, 6.965, -11.234], [4.177, 1.132, -10.849], [6.685, 3.493, -10.47], [0.373, 7.177, -10.788], [3.801, 10.916, -9.722], [6.69, 0.945, -10.608], [1.697, 9.309, -9.883], [6.335, 9.042, -9.882], [2.363, 2.826, -10.138], [4.333, 4.588, -9.714], [8.217, 10.941, -9.646], [9.027, 4.535, -9.516], [4.397, 12.302, -7.512], [6.513, 1.621, -7.837], [2.196, 7.862, -7.689], [2.234, 1.612, -7.744], [6.475, 7.649, -7.591], [4.278, 6.166, -7.546], [8.776, 6.25, -7.463], [0.015, 0.134, -7.471], [0.0, 10.731, -5.42], [0.0, 4.599, -5.42], [4.336, 10.731, -5.42], [4.336, 4.599, -5.42], [2.168, 3.066, -5.42], [2.168, 9.198, -5.42], [6.504, 3.066, -5.42], [6.504, 9.198, -5.42], [2.168, 1.533, -3.252], [2.168, 7.665, -3.252], [6.504, 1.533, -3.252], [6.504, 7.665, -3.252], [4.336, 6.132, -3.252], [4.336, 0.0, -3.252], [0.0, 6.132, -3.252], [0.0, 0.0, -3.252], [4.336, 4.599, -1.084], [4.336, 10.731, -1.084], [0.0, 4.599, -1.084], [0.0, 10.731, -1.084], [6.504, 9.198, -1.084], [6.504, 3.066, -1.084], [2.168, 9.198, -1.084], [2.168, 3.066, -1.084], [6.504, 7.665, 1.084], [6.504, 1.533, 1.084], [2.168, 7.665, 1.084], [2.168, 1.533, 1.084], [0.0, 0.0, 1.084], [0.0, 6.132, 1.084], [4.336, 0.0, 1.084], [4.336, 6.132, 1.084], [0.0, 10.731, 3.252], [0.0, 4.599, 3.252], [4.336, 10.731, 3.252], [4.336, 4.599, 3.252], [2.168, 3.066, 3.252], [2.168, 9.198, 3.252], [6.504, 3.066, 3.252], [6.504, 9.198, 3.252], [2.168, 1.533, 5.42], [2.168, 7.665, 5.42], [6.504, 1.533, 5.42], [6.504, 7.665, 5.42], [4.336, 6.132, 5.42], [4.336, 0.0, 5.42], [0.0, 6.132, 5.42], [0.0, 0.0, 5.42], [2.278, 3.244, 7.372], [6.386, 3.226, 7.519], [0.014, 4.612, 7.582], [8.576, 10.716, 7.626], [6.362, 9.17, 7.602], [2.101, 9.206, 7.608], [4.306, 4.897, 7.73], [4.274, 10.81, 7.736], [5.99, 7.281, 9.604], [2.355, 2.21, 9.907], [1.542, 4.956, 9.74], [1.689, 7.568, 9.766], [0.023, 11.954, 9.965], [6.397, 2.64, 10.169], [4.502, 11.946, 10.256], [0.084, 1.882, 11.112], [8.099, 7.445, 11.217], [2.209, 12.134, 11.291], [3.506, 4.591, 11.29], [6.017, 5.17, 11.275], [6.549, 0.208, 11.473], [3.905, 7.418, 11.223], [8.464, 4.479, 11.46], [8.094, 10.014, 11.748], [4.279, 2.185, 11.729], [3.592, 9.865, 12.134], [1.617, 6.111, 12.349], [6.075, 7.694, 12.767], [0.997, 0.838, 13.327], [5.969, 10.423, 13.251], [1.37, 10.406, 13.473], [4.149, 5.802, 13.448], [5.138, 0.652, 13.541], [7.708, 5.931, 13.628], [5.835, 3.608, 13.591], [8.442, 3.192, 13.644], [2.981, 1.743, 14.47], [4.714, 8.491, 14.686], [7.469, 0.656, 14.461], [1.043, 7.678, 14.411], [3.687, 11.252, 14.666], [2.086, 4.233, 14.547], [8.064, 10.489, 14.929], [5.759, 6.198, 15.284], [7.413, 8.03, 15.714], [4.508, 3.792, 15.855], [2.322, 9.295, 15.993], [1.3, 11.977, 15.881], [3.077, 6.54, 15.872], [5.163, 1.02, 16.064], [5.956, 10.555, 16.133], [8.049, 5.008, 16.182], [0.358, 2.322, 16.075], [0.802, 7.141, 17.312], [5.747, 5.626, 17.589], [1.876, 4.382, 17.196], [8.544, 9.892, 17.347], [4.743, 8.403, 17.406], [7.531, 0.29, 17.312], [3.616, 11.257, 17.445], [6.643, 2.938, 17.4], [2.791, 1.688, 17.335], [7.114, 7.746, 18.728], [3.259, 6.405, 18.626], [8.09, 4.986, 18.883], [6.091, 10.504, 18.797], [2.269, 9.137, 18.691], [5.154, 0.968, 18.778], [1.244, 11.921, 18.698], [4.258, 3.637, 18.699], [0.373, 2.344, 18.714], [4.707, 8.444, 20.065], [0.769, 7.074, 20.063], [5.676, 5.748, 20.238], [3.702, 11.189, 20.118], [8.472, 9.797, 20.059], [2.789, 1.628, 20.069], [7.544, 0.296, 20.024], [1.88, 4.362, 19.894], [6.616, 3.012, 20.214], [2.203, 9.13, 21.347], [7.158, 7.876, 21.682], [3.222, 6.454, 21.324], [1.235, 11.824, 21.434], [6.12, 10.48, 21.588], [0.376, 2.364, 21.387], [5.196, 0.953, 21.56], [7.9, 5.146, 21.755], [4.297, 3.645, 21.496]]}}], "notes_on_the_results": {"notes": ["at electron barriers under 0.20 eV the Fermi level is inside r²SCAN's own conduction band, whose electrons may hold the barrier up", "at hole barriers under −0.07 eV the Fermi level is inside r²SCAN's own valence band, whose holes may hold the barrier up", "in all of its cells the two crystals have mixed, so the interface isn't abrupt: the barrier there is that of the mixed layer found, and not of the contact's own crystal and face, and the interface energy includes the heat of that reaction, as far as this thin cell and short search let it go", "the search could add or remove atoms at the chemical potentials given, as if from a reservoir, and the interface energy includes what that gained; had the two crystals been their only source, with pure elements left over, the same cells would give −1.51 J/m², or less if those elements reacted in turn", "the calculated gap is 0.2 to 0.4 eV narrower than the measured one"]}, "run_times": ["structure search with the learned potential PET-MAD, 8 runs (152 to 203 atoms): 1,052 to 1,605 s each on 16 vCPUs (AMD EPYC).", "r²SCAN relaxation in our DFT code (152 atoms): 213 s on 16 vCPUs (AMD EPYC).", "r²SCAN single point in our DFT code (152 atoms): 540 s on 60 vCPUs (AMD EPYC).", "r²SCAN relaxation in our DFT code, 2 runs (196 to 198 atoms): 707 to 802 s each on 60 vCPUs (AMD EPYC).", "r²SCAN single point in our DFT code, 2 runs (196 to 198 atoms): 184 to 253 s each on 60 vCPUs (AMD EPYC)."]}